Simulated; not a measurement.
{"material": "amorphous Co₆₇Ta₁₈Si₁₅", "nominal_atomic_percent": {"Co": 67.0, "Si": 15.0, "Ta": 18.0}, "how_its_cells_were_made": "The learned potential PET-OMat-S 1.0 cooled 4 melts of about 100 atoms (starting temperature 2300 to 2400 K) at 25 to 27 K/ps, with its pressure corrected to DFT's, to 45% of their starting temperature, and then to 300 K in a few ps. VASP, in r²SCAN at one k-point, with collinear spin from a ferromagnetic start, then relaxed each glass's atoms and volume at 0 K. So fast a quench leaves more disorder than a real glass has, and the composition may really crystallise or unmix.", "cell": "Number 4 of 4. One cell's values scatter about the glass's.", "atoms_in_the_cell": {"Co": 68, "Si": 15, "Ta": 18}, "structure": {"method": "A learned potential's quench, relaxed in r²SCAN by VASP.", "cubic_cell_side_angstrom": 10.67, "positions_angstrom": {"Co": [[1.24, 6.82, 9.1], [3.97, 1.47, 2.67], [1.08, 4.48, 4.04], [0.51, 3.6, 1.95], [8.8, 2.46, 1.96], [2.53, 0.84, 0.27], [3.82, 2.54, 9.84], [0.23, 6.21, 2.54], [7.19, 10.22, 1.26], [9.72, 3.55, 10.31], [8.04, 8.78, 3.86], [2.29, 5.79, 7.19], [6.13, 1.82, 9.18], [9.35, 8.22, 1.98], [8.41, 7.51, 10.21], [3.3, 9.8, 1.67], [8.47, 4.12, 6.59], [1.24, 2.74, 10.2], [1.51, 0.52, 2.6], [1.72, 6.53, 4.82], [0.05, 7.49, 0.33], [9.55, 9.04, 6.04], [10.3, 2.93, 5.26], [3.55, 3.81, 7.65], [10.67, 5.06, 6.33], [9.38, 0.7, 5.78], [7.97, 8.06, 7.73], [7.85, 6.53, 3.18], [7.23, 4.16, 2.74], [8.51, 6.6, 5.87], [2.13, 2.49, 3.81], [1.5, 8.87, 5.32], [0.33, 0.57, 9.43], [2.35, 9.51, 9.33], [4.18, 6.07, 4.18], [5.2, 0.65, 7.18], [6.46, 1.88, 2.51], [10.24, 9.89, 3.9], [4.96, 3.84, 1.22], [5.98, 7.66, 4.18], [4.93, 9.51, 5.6], [0.73, 5.24, 0.29], [3.56, 1.96, 5.79], [3.01, 4.34, 5.2], [1.53, 3.26, 6.5], [4.99, 8.78, 8.02], [0.04, 1.33, 0.98], [0.91, 4.33, 8.58], [0.04, 7.26, 6.86], [4.25, 0.11, 9.16], [6.7, 5.19, 5.0], [4.73, 6.01, 8.35], [7.63, 1.55, 7.35], [9.38, 9.67, 10.59], [9.04, 10.4, 8.08], [3.22, 10.64, 4.28], [4.74, 6.32, 0.33], [7.01, 5.6, 7.63], [3.79, 7.46, 6.28], [3.08, 10.18, 6.86], [4.84, 8.95, 0.07], [5.62, 1.16, 4.86], [7.75, 3.59, 8.81], [0.62, 10.05, 7.42], [4.29, 7.69, 2.24], [7.91, 0.4, 3.67], [6.89, 5.44, 10.3], [2.4, 7.48, 0.62]], "Si": [[0.98, 9.75, 0.51], [7.12, 3.28, 0.55], [10.1, 7.49, 4.33], [10.09, 8.45, 8.8], [5.64, 5.74, 2.5], [5.4, 4.05, 9.38], [6.16, 7.48, 6.44], [2.81, 2.95, 1.31], [6.28, 7.39, 9.34], [3.52, 8.31, 4.23], [10.2, 1.6, 3.5], [9.29, 10.58, 1.96], [4.75, 5.4, 6.22], [3.52, 7.52, 9.35], [2.02, 8.21, 7.45]], "Ta": [[2.75, 5.51, 2.25], [6.84, 9.98, 9.28], [10.05, 2.34, 7.72], [7.22, 10.03, 6.06], [7.75, 2.52, 4.76], [2.94, 4.89, 9.96], [5.52, 9.97, 3.12], [8.9, 5.47, 1.09], [2.36, 1.52, 8.16], [9.41, 5.7, 8.69], [8.54, 1.34, 10.15], [5.79, 3.14, 6.84], [1.16, 0.77, 5.47], [5.22, 0.98, 0.6], [1.36, 8.48, 2.77], [9.3, 4.8, 4.01], [4.95, 3.53, 3.87], [6.74, 7.85, 1.32]]}}, "density": {"method": "The volume that VASP's r²SCAN gave after the learned potential's quench.", "known_error": "Against 31 measured amorphous metals it was 3% high on average, and its root-mean-square error in a change was 9%.", "g_per_cm3": 10.5}}